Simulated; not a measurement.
{"formula": "NaPaI4", "space_group": "C2/m", "property": "electric field gradients and quadrupole couplings", "method": {"name": "r²SCAN+rVV10", "program": "dft", "known_error": "In our tests on 74 crystals, none a known magnet or with a U, 83 quadrupole couplings lay typically 10% from the measured ones, but small ones can be far off, and in four salts with nearly degenerate d orbitals Fe's Mössbauer splittings were mostly 1.6 to 3 times too large."}, "notes": ["The gradients are for atoms at rest. Vzz is the tensor's principal value of largest size. A coupling is the size of eQVzz/h, for the isotope's tabulated quadrupole moment Q (Stone, IAEA, INDC(NDS)-0833, 2021). A site's number counts its element's sites in the structure's order.", "Spin–orbit coupling is left out, which can move the gradients at and beside Pa and I. In our tests it moved some heavy elements' by next to nothing, and Bi's in Bi₂Se₃ by over half.", "The gradients are those of the magnetic state, whose order, uneven filling of the orbitals or slight distortion can give a site a gradient or an asymmetry that the structure's symmetry forbids. Where it makes a site's atoms differ, the largest is given. An NQR line leaves out the hyperfine field of that order, which would split it.", "The remaining notes are on the crystal's structure and ground state.", "Few compounds of Pa have been made, so a missing competing phase is likelier than usual.", "A partly filled 5f shell has several states in r²SCAN, and a calculation can end in one that is up to 0.1 eV per atom above the lowest, with another gap and another ranking of the magnetic orders.", "r²SCAN puts the filled 5f levels of protactinium too high and the empty ones too low, so the real gap may be much wider than r²SCAN's, as it was by 1.5 to 2 eV in our tests of three dioxides.", "With spin–orbit coupling a gap in r²SCAN+rVV10 is usually too narrow, so it needn't be nearer the real one than the gap without.", "r²SCAN+rVV10 can choose the wrong magnetic order, or give one to a crystal that really has none."], "caution": "Some of these results are doubtful; see the notes after them.", "structure": {"cell": {"a": 16.019, "b": 4.229, "c": 7.879, "beta": 117.39}, "sites": [["Na", "2a", 0, 0, 0], ["Pa", "2d", 0, 0.5, 0.5], ["I", "4i", 0.1342, 0, 0.7946], ["I", "4i", 0.3735, 0, 0.6991]], "relaxed_in": "r²SCAN+rVV10", "starting_structure": "a calculated one from the Alexandria database"}, "values": {"sites": {"Na": {"Vzz_1e21_V_per_m2": 0.44, "asymmetry": 0.56, "isotope": "23Na", "quadrupole_coupling_size_MHz": 1.12, "highest_NQR_line_MHz": 0.588}, "Pa": {"Vzz_1e21_V_per_m2": null}, "I1": {"Vzz_1e21_V_per_m2": -6.9, "asymmetry": 0.04, "Vzz_axis": "towards a neighbouring Na", "isotope": "127I", "quadrupole_coupling_size_MHz": 115, "highest_NQR_line_MHz": 34.4}, "I2": {"Vzz_1e21_V_per_m2": 8.06, "asymmetry": 0.81, "Vzz_axis": "towards a neighbouring Pa", "isotope": "127I", "quadrupole_coupling_size_MHz": 134, "highest_NQR_line_MHz": 36.5}}}, "ground_state": {"method": "r²SCAN+rVV10", "program": "dft", "energy_above_hull_meV_per_atom": 48, "magnetic_order": "ferromagnetic", "kind_of_order_is_decided_in_this_method": false}, "notes_on_the_results": {"notes": ["In 10²¹ V/m², Vzz comes out as +9.76 (asymmetry 0.14) at Pa. That isn't given as a value, since the f shell may be partly filled, and this calculation can't be relied on for which of its orbitals are filled.", "By Löwdin's projections, I1's p orbital along the axis of Vzz holds 1.80 electrons, and the two across it 1.70 each on average; I2's p orbital along the axis of Vzz holds 1.73 electrons, and the two across it 1.83 each on average. These counts move charge from anions to cations, so they compare only between sites with like neighbours, and to about 0.03 electron. In our tests an imbalance of under 0.2 electron followed the gradient poorly.", "Where the asymmetry is near 1, Vzz's sign and axis say little.", "The remaining notes are on the crystal's structure and ground state.", "The ground state's moments on protactinium are the spins alone, without the orbital moments that spin–orbit coupling brings. The real moments on protactinium, and their order, may be quite different, or they may vanish.", "The magnetic order is undecided, since the lowest states are too close to rank with confidence."]}, "run_times": {"this_property": ["r²SCAN+rVV10 single point with electric field gradients (6 atoms, 240 k-points, spin-polarised): 34 s on 16 vCPUs (Intel Xeon).", "r²SCAN+rVV10 single point (6 atoms, 240 k-points, spin-polarised): 40 s on 16 vCPUs (Intel Xeon).", "Together these used 20 vCPU-minutes."]}}